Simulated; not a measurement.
{"formula": "ZrCu4Zn5", "space_group": "P4/mmm", "property": "electric field gradients and quadrupole couplings", "method": {"name": "r²SCAN", "program": "dft", "known_error": "In our tests on 74 crystals, 83 quadrupole couplings of various elements lay typically 10% from the measured ones, and within 25% four times in five, though small ones can be far off."}, "notes": ["The gradients are for atoms at rest. Vzz is the tensor's principal value of largest size. A coupling is the size of eQVzz/h, for the isotope's tabulated quadrupole moment Q (Stone, IAEA, INDC(NDS)-0833, 2021). A site's number counts its element's sites in the structure's order."], "caution": "Some of these results are doubtful; see the notes after them.", "values": {"sites": {"Zr": {"Vzz_1e21_V_per_m2": 1.27, "asymmetry": 0.0, "isotope": "91Zr", "quadrupole_coupling_size_MHz": 5.4, "highest_NQR_line_MHz": 1.62}, "Cu1": {"Vzz_1e21_V_per_m2": -0.67, "asymmetry": 0.0, "Vzz_axis": "along c (towards a neighbouring Cu)", "isotope": "63Cu", "quadrupole_coupling_size_MHz": 3.56, "highest_NQR_line_MHz": 1.78}, "Cu2": {"Vzz_1e21_V_per_m2": -0.97, "asymmetry": 0.0, "Vzz_axis": "along c (towards a neighbouring Cu)", "isotope": "63Cu", "quadrupole_coupling_size_MHz": 5.18, "highest_NQR_line_MHz": 2.59}, "Zn1": {"Vzz_1e21_V_per_m2": -0.32, "asymmetry": 0.0, "isotope": "67Zn", "quadrupole_coupling_size_MHz": 0.947, "highest_NQR_line_MHz": 0.284}, "Zn2": {"Vzz_1e21_V_per_m2": -2.22, "asymmetry": 0.0, "isotope": "67Zn", "quadrupole_coupling_size_MHz": 6.54, "highest_NQR_line_MHz": 1.96}, "Zn3": {"Vzz_1e21_V_per_m2": -0.51, "asymmetry": 0.0, "isotope": "67Zn", "quadrupole_coupling_size_MHz": 1.52, "highest_NQR_line_MHz": 0.456}}}, "structure": {"cell": {"a": 2.987, "c": 15.239}, "sites": [["Zr", "1a", 0, 0, 0], ["Cu", "2g", 0, 0, 0.2231], ["Cu", "2g", 0, 0, 0.4079], ["Zn", "1d", 0.5, 0.5, 0.5], ["Zn", "2h", 0.5, 0.5, 0.1313], ["Zn", "2h", 0.5, 0.5, 0.3155]], "relaxed_in": "r²SCAN", "starting_structure": "a calculated one from the Alexandria database"}, "ground_state": {"method": "r²SCAN", "program": "dft", "energy_above_hull_meV_per_atom": 50, "magnetic_order": "none"}, "notes_on_the_results": {"notes": ["At Cu2, a coarser mesh of k-points changes the gradient by 6%.", "By Löwdin's projections, Cu1's d orbitals hold 9.82 electrons, and dxy + dx²−y² − (dxz + dyz)/2 − dz² is 0.00, with z along the axis of Vzz; Cu2's d orbitals hold 9.82 electrons, and dxy + dx²−y² − (dxz + dyz)/2 − dz² is 0.00, with z along the axis of Vzz. These counts move charge from anions to cations, so they compare only between sites with like neighbours, and to about 0.03 electron. A positive imbalance makes Vzz more positive, but uneven p orbitals, which aren't counted, often outweigh it.", "At Zr, Zn1, Zn2 and Zn3, a coarser mesh of k-points may change the gradient by up to a quarter, or by 0.04 × 10²¹ V/m² where it is small."]}, "run_times": {"this_property": ["r²SCAN single point with electric field gradients (10 atoms, 2,888 k-points): 36 s on 16 vCPUs (Intel Xeon).", "r²SCAN single point with electric field gradients (10 atoms, 1,350 k-points): 68 s on 4 vCPUs (Intel Xeon).", "r²SCAN single point (10 atoms, 676 k-points): 48 s on 4 vCPUs (Intel Xeon).", "Together these used 17 vCPU-minutes."]}}